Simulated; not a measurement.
{"formula": "Rb3AcTh2Te6", "space_group": "C2/m", "property": "relaxed structure and formation energy", "method": {"name": "r²SCAN+rVV10", "program": "our DFT code", "known_error": "On compounds with a large volume per atom in our tests, it missed measured formation enthalpies by 0.06 eV per atom and volumes by 1.7% on average."}, "notes": ["A learned potential took the relaxation's first steps, and DFT finished it. No distortion of lower symmetry was looked for, except any that an order of spins or orbitals brings, so the crystal may be unstable against one.", "The values with spin–orbit coupling rest on a further run, with no atom moved. All the others leave it out. In our tests on ThN and ThTe, the coupling raised the formation energy by 0.01 eV per atom in our DFT code, but by 0.06 and 0.03 in VASP.", "The hull is built from a list of measured and predicted phases of these elements, in the same method. Most of those were relaxed by a learned potential and then loosely by DFT, which in a few left the potential's cell as it was.", "In our tests the cohesive energies of Th to Cm missed by up to 1 eV per atom.", "The states at the Fermi level are averaged over about 0.1 eV.", "A label such as Rb1 counts that element's sites, in the structure's order.", "The formation energy is relative to bcc Rb, fcc Ac, fcc Th and trigonal Te.", "Our list of phases has no other structure of this formula, so none was compared."], "structure": {"cell": {"a": 7.96, "b": 13.794, "c": 8.981, "beta": 107.22}, "sites": [["Rb", "2a", 0, 0, 0], ["Rb", "4g", 0, 0.3386, 0], ["Ac", "2d", 0, 0.5, 0.5], ["Th", "4h", 0, 0.1676, 0.5], ["Te", "4i", 0.2225, 0, 0.7132], ["Te", "8j", 0.2465, 0.3261, 0.7161]], "relaxed_in": "r²SCAN+rVV10", "before_relaxation": {"source": "a calculated one from the Alexandria database", "space_group": "C2/m", "cell": {"a": 8.013, "b": 13.879, "c": 9.128, "beta": 107.06}, "sites": [["Rb", "2a", 0, 0, 0], ["Rb", "4g", 0, 0.3375, 0], ["Ac", "2d", 0, 0.5, 0.5], ["Th", "4h", 0, 0.1672, 0.5], ["Te", "4i", 0.2216, 0, 0.7105], ["Te", "8j", 0.2452, 0.3258, 0.7119]]}}, "values": {"formation_energy_eV_per_atom": -1.487, "energy_above_hull_meV_per_atom": 44, "cohesive_energy_eV_per_atom": 4.33, "band_gap_eV": 0.0, "states_at_fermi_level_per_eV_per_atom": 0.59, "unenhanced_sommerfeld_coefficient_mJ_per_K2_per_mol_of_atoms": 1.39, "density_g_per_cm3": 6.04, "volume_Å3_per_atom": 39.25, "magnetic_order": "none", "formation_energy_with_spin_orbit_eV_per_atom": -1.482, "band_gap_with_spin_orbit_eV": 0.0, "states_at_fermi_level_with_spin_orbit_per_eV_per_atom": 0.58, "dimensions_of_bonding": 3, "is_polar": false, "nearest_neighbours_Å": {"Th–Te": 3.18, "Ac–Te": 3.32, "Rb–Te": 3.53}, "neighbours": {"Rb1": "6 Te (2 at 3.53 and 4 at 3.64 Å) [RbTe₆ octahedron, angles 77 to 103°]", "Rb2": "6 Te (2 at 3.56, 2 at 3.62 and 2 at 3.65 Å) [RbTe₆ octahedron, angles 77 to 104°]", "Ac": "6 Te (2 at 3.32 and 4 at 3.33 Å) [AcTe₆ octahedron]", "Th": "6 Te (4 at 3.18 and 2 at 3.19 Å) [ThTe₆ octahedron, angles 87 to 93°]", "Te1": "2 Th at 3.18 Å, 1 Ac at 3.32 Å and 3 Rb (1 at 3.53 and 2 at 3.62 Å)", "Te2": "2 Th at 3.18 and 3.19 Å, 1 Ac at 3.33 Å and 3 Rb (1 at 3.56, 1 at 3.64 and 1 at 3.65 Å)"}, "lowest_mixture_of_other_formulas": [{"formula": "Rb2ThTe3", "space_group": "C2/m", "share_of_atoms": 0.5, "formation_energy_eV_per_atom": -1.46, "structure_is_by_analogy": true}, {"formula": "RbAcTe2", "space_group": "R-3m", "share_of_atoms": 0.333, "formation_energy_eV_per_atom": -1.763, "structure_is_by_analogy": true}, {"formula": "ThTe", "space_group": "Pm-3m", "share_of_atoms": 0.167, "formation_energy_eV_per_atom": -1.277, "structure_is_from": "the Materials Project"}], "energy_above_that_mixture_meV_per_atom": 44}, "notes_on_the_results": {"notes": ["Through its 6 Te, Ac shares edges with 6 Th. Through its 6 Te, Th shares edges with 3 Ac and 3 Th. That count leaves out Rb.", "Actinium and thorium have no stable isotopes, so this crystal is radioactive.", "No lower state came from starting with parallel or opposed spins."]}, "run_times": {"relaxation_and_ground_state": ["The learned potential PET-MAD, first guess at the structure, which DFT may not use (12 atoms): 9 s on 4 vCPUs (Intel Xeon).", "Our DFT code, r²SCAN+rVV10 single point (12 atoms, 3×3×3 k-mesh, spin-polarised): 2.1 min on 4 vCPUs (Intel Xeon).", "Our DFT code, r²SCAN+rVV10 single point, 10 runs (light settings): from 14 s (12 atoms, 80 k-points) to 2.4 min (24 atoms, 40 k-points, spin-polarised) on 16 vCPUs (Intel Xeon), summing to 12 min.", "Our DFT code, r²SCAN+rVV10 relaxation, 2 runs (12 atoms): 70 s (200 k-points, 2 steps) and 4.0 min (100 k-points, 8 steps) on 16 vCPUs (Intel Xeon).", "Our DFT code, r²SCAN+rVV10 single point with band energies (12 atoms, 100 k-points, bands at 160 k-points): 80 s on 16 vCPUs (Intel Xeon).", "Our DFT code, r²SCAN+rVV10 single point with density of states (12 atoms, 45 k-points, 360-point k-mesh for the density of states): 42 s on 16 vCPUs (Intel Xeon).", "Our DFT code, r²SCAN+rVV10+SOC single point with density of states (12 atoms, 45 k-points, 360-point k-mesh for the density of states): 9.5 min on 16 vCPUs (Intel Xeon).", "Together these used 7.7 vCPU-hours."]}}